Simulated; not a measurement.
{"formula": "ZrNiSb", "space_group": "P-6m2", "property": "Bader charges", "method": {"name": "r²SCAN, with Bader's analysis of the density", "program": "our DFT code", "known_error": "In our tests on over 100 crystals, our DFT code's and VASP's mean charges of an element differed by 0.01 e in the median, and by about 0.3 e at most, in perchlorates, where our DFT code's match a calculation with all the electrons."}, "notes": ["A Bader charge is not an oxidation state: in a salt it's usually smaller, and in an alloy it also counts how the atoms share the space.", "Our own script averages the atoms' charges, and gives any maximum of the density on a bond between two like atoms of a non-metal or metalloid to those atoms.", "Electrons between the atoms, as in an electride, count as an atom's unless the density has a maximum there.", "The values leave out spin–orbit coupling."], "caution": "The crystal's structure or ground state is in some doubt; see the notes after the results.", "values": {"mean_charges_e": {"Zr": 1.56, "Ni": -0.75, "Sb": -0.82}, "mean_basin_volumes_Å3": {"Zr": 15.4, "Ni": 16.2, "Sb": 24.2}}, "structure": {"cell": {"a": 4.154, "c": 3.737}, "sites": [["Zr", "1a", 0, 0, 0], ["Ni", "1d", "1/3", "2/3", 0.5], ["Sb", "1f", "2/3", "1/3", 0.5]], "relaxed_in": "r²SCAN", "starting_structure": "a guess, made by putting other elements into a known structure and scaling its cell"}, "ground_state": {"method": "r²SCAN", "program": "our DFT code", "energy_above_hull_meV_per_atom": 138, "magnetic_order": "none"}, "notes_on_the_results": {"notes": ["The remaining notes are on the crystal's structure and ground state.", "Another structure of this formula, one built by analogy with a form of TiNiSb, in space group F-43m, lies 101 meV per atom below the crystal.", "Another structure of this formula, one from the Materials Project in space group Pnma, lies 96 meV per atom below the crystal."]}, "run_times": {"this_property": ["Our DFT code, r²SCAN single point with Bader charges (3 atoms, 4,608 k-points): 29 s on 4 vCPUs (Intel Xeon)."]}}